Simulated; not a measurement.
{"formula": "K2Hg3Sn2S8", "space_group": "Aea2", "property": "relaxed structure and ground state", "method": {"name": "rev-vdW-DF2", "program": "VASP 6.6.1", "in_general": "The crystal is relaxed with density functional theory in VASP, a plane-wave PAW code, using rev-vdW-DF2, a nonlocal van der Waals functional, with spin. DFT starts from a learned potential's guess (PET-MAD or PET-OMat) where that lies near the starting structure, and from the starting structure too where the guess goes far. A few collinear magnetic orders are tried wherever a moment survives, and the relaxation keeps the starting symmetry unless such an order lowers it. All this is at 0 K, for perfectly ordered crystals, without zero-point energy, spin–orbit coupling or a Hubbard U. VASP gives the energies, forces and stresses, and our own optimiser moves the atoms and the cell, with the stress corrected for the finite cutoff."}, "structure": {"cell": {"a": 19.682, "b": 9.985, "c": 8.42}, "sites": [["K", "8b", 0.1198, 0.2119, 0], ["Hg", "4a", 0, 0, 0.3484], ["Hg", "8b", 0.244, 0.463, 0.187], ["Sn", "8b", 0.1317, 0.218, 0.5027], ["S", "8b", 0.0278, 0.2319, 0.3423], ["S", "8b", 0.1227, 0.015, 0.6622], ["S", "8b", 0.1332, 0.4213, 0.6623], ["S", "8b", 0.2318, 0.2143, 0.3453]], "relaxed_in": "rev-vdW-DF2", "starting_structure": "a measured one from the Crystallography Open Database", "before_relaxation": {"space_group": "Aea2", "cell": {"a": 19.563, "b": 9.853, "c": 8.467}, "sites": [["K", "8b", 0.1163, 0.2066, 0], ["Hg", "4a", 0, 0, 0.3543], ["Hg", "8b", 0.2452, 0.4607, 0.1953], ["Sn", "8b", 0.1332, 0.215, 0.5071], ["S", "8b", 0.0308, 0.2302, 0.3483], ["S", "8b", 0.125, 0.0108, 0.6609], ["S", "8b", 0.1328, 0.4167, 0.665], ["S", "8b", 0.233, 0.2126, 0.3537]]}}, "values": {"volume_Å3_per_atom": 27.58, "density_g_per_cm3": 4.71, "formation_energy_eV_per_atom": -0.56, "band_gap_eV": 1.11, "least_direct_gap_eV": 1.71, "magnetic_order": "none"}, "measured": ["Measured at an unlisted temperature: a = 19.563 Å, b = 9.853 Å and c = 8.467 Å (Liao et al., Journal of the American Chemical Society, 2003; COD 4114010). The relaxed volume is 1.4% larger. In the measured cell, the relaxed fractional coordinates put every atom within 0.10 Å of its measured place."], "notes_on_the_results": {"notes": ["Relaxed K₂Hg₃Sn₂S₈: space group Aea2, 30 atoms in the primitive cell, 27.58 Å³ per atom, 4.71 g/cm³", "Neighbours: K has 8 S at 3.20 to 3.65 Å [KS₈ triangular dodecahedron]. Hg1 has 4 S (2 at 2.38 and 2 at 3.15 Å, the nearest two 178° apart) [HgS₄, with angles of 86, 92, 120 and 178°; 2 more S at 3.58 Å]. Hg2 has 4 S (2 at 2.45 to 2.46 and 2 at 2.83 to 2.88 Å, the nearest two 170° apart) [HgS₄, with angles of 89 to 170°]. Sn has 4 S at 2.37 to 2.45 Å [SnS₄ tetrahedron, angles 105 to 113°]. S1 and S2 have 1 Hg at 2.38 to 2.45 Å, 1 Sn at 2.44 to 2.45 Å (Hg–S–Sn 97 to 99°) and 2 K at 3.24 to 3.46 Å. S3 has 1 Sn at 2.43 Å, 2 Hg at 2.46 and 3.15 Å and 2 K at 3.22 and 3.54 Å. S4 has 1 Sn at 2.37 Å, 2 Hg at 2.83 and 2.88 Å and 2 K at 3.20 and 3.65 Å. The shortest Hg–Sn distance is 3.63 Å and K–Hg 3.84 Å.", "Formation energy: −0.560 eV per atom, from bcc K (space group Im-3m), β-Hg (space group I4/mmm; rev-vdW-DF2 puts this form 18 meV per atom lower than α-Hg), grey Sn (space group Fd-3m) and orthorhombic S₈ (space group Fddd).", "Magnetism: no moments survive from a start with parallel spins.", "Band gap (rev-vdW-DF2): 1.11 eV, indirect, from the zone-boundary point k = (0, 1, 0) to Γ. The least direct gap is 1.71 eV, at Γ. Here k is in the reciprocal axes of the conventional cell."]}, "run_times": {"this_calculation": ["VASP, rev-vdW-DF2 single point, 2 runs (30 atoms): 3.3 min (9 k-points, spin-polarised, light settings) and 6.4 min (30 k-points) on 32 vCPUs (AMD EPYC).", "The learned potential PET-OMat, finite-difference Hessian to precondition DFT's relaxation (30 atoms): 12 s on 4 vCPUs (AMD EPYC).", "VASP, rev-vdW-DF2 relaxation (30 atoms, 9 k-points, 4 steps): 13 min on 32 vCPUs (AMD EPYC).", "VASP, rev-vdW-DF2 single point with band energies (30 atoms, 16 k-points, bands at 43 k-points): 20 min on 32 vCPUs (AMD EPYC).", "Together these used 22 vCPU-hours."]}}